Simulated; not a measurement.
{"formula": "LuTi2Ga4", "space_group": "I4/mmm", "property": "altermagnetism and spin splitting", "method": {"name": "r²SCAN", "program": "dft", "known_error": "Its classing of a given order agreed with a second analysis for all 137 antiferromagnets in our tests, so it is as sure as the calculated order and structure."}, "notes": ["The remaining notes are on the crystal's structure and ground state.", "r²SCAN can give a metal moments that are too large, or that the real one lacks, and can choose the wrong order."], "values": {"is_altermagnet": false, "largest_spin_moment_within_a_sphere_μB": 0.71}, "structure": {"cell": {"a": 6.615, "c": 5.518}, "sites": [["Lu", "2a", 0, 0, 0], ["Ti", "4d", 0, 0.5, 0.25], ["Ga", "8h", 0.3042, 0.3042, 0]], "relaxed_in": "r²SCAN", "starting_structure": "a calculated one from the Materials Project"}, "ground_state": {"method": "r²SCAN", "program": "dft", "energy_above_hull_meV_per_atom": 0, "magnetic_order": "antiferromagnetic"}, "notes_on_the_results": {"notes": ["In the calculated order, spins are parallel out to 2.76 Å, and opposed in all of the Ti–Ti pairs at 4.68 Å and in all at 5.43 Å. The real crystal's pattern can be another.", "It isn't an altermagnet, since a translation takes one spin's atoms to the other's, which makes the two spins' bands the same at every k-point. None of the orders that were searched is one."]}}